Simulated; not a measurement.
{"formula": "CuF", "space_group": "F-43m", "property": "relaxed structure and ground state", "method": {"name": "optB88-vdW", "program": "VASP 6.6.1", "in_general": "The crystal is relaxed with density functional theory in VASP, a plane-wave PAW code, using optB88-vdW, a nonlocal van der Waals functional, with spin. DFT starts from a learned potential's guess (PET-MAD or PET-OMat) where that lies near the starting structure, and from the starting structure too where the guess goes far. A few collinear magnetic orders are tried wherever a moment survives, and the relaxation keeps the starting symmetry unless such an order lowers it. All this is at 0 K, for perfectly ordered crystals, without zero-point energy, spin–orbit coupling or a Hubbard U. VASP gives the energies, forces and stresses, and our own optimiser moves the atoms and the cell, with the stress corrected for the finite cutoff.", "caveats": ["This zinc-blende CuF rests on an early report, and its existence is doubted."]}, "structure": {"cell": {"a": 4.842}, "sites": [["Cu", "4a", 0, 0, 0], ["F", "4c", 0.25, 0.25, 0.25]], "relaxed_in": "optB88-vdW", "starting_structure": "a calculated one from the Materials Project", "before_relaxation": {"space_group": "F-43m", "cell": {"a": 4.847}, "sites": [["Cu", "4a", 0, 0, 0], ["F", "4c", 0.25, 0.25, 0.25]]}}, "values": {"volume_Å3_per_atom": 14.19, "density_g_per_cm3": 4.83, "formation_energy_eV_per_atom": -0.931, "band_gap_eV": 0.0, "magnetic_order": "none"}, "notes_on_the_results": {"notes": ["Relaxed CuF: space group F-43m, 2 atoms in the primitive cell, 14.19 Å³ per atom, 4.83 g/cm³", "Neighbours: Cu has 4 F at 2.10 Å [CuF₄ tetrahedron]. F has 4 Cu at 2.10 Å. The shortest Cu–Cu distance is 3.42 Å.", "Formation energy: −0.931 eV per atom, from fcc Cu (space group Fm-3m) and F₂ molecules.", "Magnetism: no moments. No lower state came from starting with parallel or opposed spins. The first, coarse run had moments, which died in the relaxation.", "Band gap (optB88-vdW): none, so it is a metal. The density of states at the Fermi level, averaged over about 0.1 eV, is 0.77 per eV per atom."]}, "run_times": {"this_calculation": ["The learned potential PET-MAD, first guess at the structure, which DFT may not use (2 atoms): 13 s on 4 vCPUs (Intel Xeon).", "VASP, optB88-vdW single point, 5 runs (light settings): from 10 s (2 atoms, 6×6×6 k-mesh, spin-polarised) to 32 s (4 atoms, 256 k-points, spin-polarised) on 16 vCPUs, summing to 91 s.", "The learned potential PET-OMat, finite-difference Hessian to precondition DFT's relaxation, 3 runs (2 atoms): 9 to 12 s each on 4 vCPUs (Intel Xeon), summing to 31 s.", "VASP, optB88-vdW relaxation, 3 runs (2 atoms, 3 steps): from 44 s (12×12×12 k-mesh, spin-polarised) to 52 s (16×16×16 k-mesh) on 16 vCPUs, summing to 2.4 min.", "VASP, optB88-vdW single point with band energies (2 atoms, 12×12×12 k-mesh, bands at 132 k-points): 23 s on 16 vCPUs (Intel Xeon).", "Together these used 72 vCPU-minutes."]}}